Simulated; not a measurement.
{"formula": "LaRu4P12", "space_group": "Im-3", "property": "the elastic constants, and the bulk, shear and Young's moduli", "method": {"name": "small strains, starting from the crystal as relaxed in r²SCAN+rVV10", "program": "our DFT code", "run_in": "r²SCAN+rVV10", "as_run": ["Our DFT code strained the relaxed crystal, in r²SCAN+rVV10."], "in_general": "The cell is strained slightly along each independent direction, its atoms are relaxed, and the elastic constants are read from the stresses, in the ground state's own method and magnetic order. The moduli are Hill's means for a dense polycrystal at 0 K. They say how a perfect crystal gives at first, and nothing of when it yields or breaks. Our DFT code, VASP or ABINIT gives the forces and stresses, and our own scripts fit the constants to them. Outside our DFT code they also relax the atoms, and they correct VASP's stress for its cutoff."}, "notes": ["Our DFT code strained the relaxed crystal, in r²SCAN+rVV10."], "structure": {"cell": {"a": 8.068}, "sites": [["La", "2a", 0, 0, 0], ["Ru", "8c", 0.25, 0.25, 0.25], ["P", "24g", 0, 0.144, 0.3583]], "relaxed_in": "r²SCAN+rVV10", "starting_structure": "a calculated one from the Materials Project"}, "values": {"bulk_modulus_in_GPa": 178, "shear_modulus_in_GPa": 112, "Young's_modulus_in_GPa": 277}, "notes_on_the_results": {"notes": ["Elastic constants in GPa (atoms relaxed under strains of about 2%): C₁₁ = 322, C₁₂ = 105, C₄₄ = 114.", "A polycrystal, by Hill's mean: bulk modulus 178 GPa, shear modulus 112 GPa, Young's modulus 277 GPa, Poisson's ratio 0.24."]}, "run_times": {"this_calculation": ["Our DFT code, r²SCAN+rVV10 relaxation in a fixed cell for the elastic constants, 2 runs (17 atoms, 10×10×10 k-mesh, 5 steps): 2.0 to 2.5 min each on 16 vCPUs (AMD EPYC)."]}}